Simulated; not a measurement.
{"formula": "La3MnPt8", "space_group": "R3m", "property": "plasma frequency and Fermi velocity", "method": {"name": "r²SCAN", "program": "The DFT code and BoltzTraP2 26.3.1", "known_error": "In our tests on 28 metals, its plasma frequencies missed the measured ones by 13% in the median and were mostly too high, most of all in the magnets Fe and FeSn, at 1.7 and 2.6 times the measured."}, "notes": ["BoltzTraP2 interpolated the bands from 98 irreducible k-points. The sums over the Fermi surface are at 300 K, without spin–orbit coupling. The plasma frequency is Drude's, unscreened. All electrons are taken to have one mean free path λ, which isn't calculated. Correlations that make electrons heavier are left out.", "These are the figures of the magnetic order that is given, and can change much with that order.", "The remaining notes are on the crystal's structure and ground state.", "r²SCAN can give a metal moments that are too large, or that the real one lacks, and can choose the wrong order."], "caution": "The crystal's structure or ground state is in some doubt; see the notes after the results.", "values": {"plasma_frequency_eV": 3.12, "rms_fermi_velocity_1e5_m_per_s": 3.98, "resistivity_times_mean_free_path_1e-16_ohm_m2": 21.3, "lowest_plasma_frequency_eV": 2.95, "highest_plasma_frequency_eV": 3.2, "resistivity_times_mean_free_path_along_best_axis_1e-16_ohm_m2": 19.7, "resistivity_times_mean_free_path_along_worst_axis_1e-16_ohm_m2": 25.4, "spin_polarisation_of_current_percent": 8}, "structure": {"cell": {"a": 5.48, "c": 26.771}, "sites": [["La", "3a", 0, 0, 0], ["La", "3a", 0, 0, 0.1289], ["La", "3a", 0, 0, 0.5158], ["Mn", "3a", 0, 0, 0.6446], ["Pt", "3a", 0, 0, 0.317], ["Pt", "3a", 0, 0, 0.8177], ["Pt", "9b", 0.1672, 0.8328, 0.4], ["Pt", "9b", 0.1674, 0.8326, 0.9019]], "relaxed_in": "r²SCAN", "starting_structure": "a calculated one from the Alexandria database"}, "ground_state": {"method": "r²SCAN", "program": "dft", "energy_above_hull_meV_per_atom": 68, "magnetic_order": "ferromagnetic", "kind_of_order_is_decided_in_this_method": false}, "notes_on_the_results": {"notes": ["The plasma frequency is 3.20 eV in the ab plane and 2.95 along c, with a root mean square of 3.12.", "The resistivity times λ is 19.7 × 10⁻¹⁶ Ω m² in the ab plane and 25.4 along c, with a harmonic mean of 21.3.", "The mean plasma frequency is 2.30 eV for the majority spin and 2.11 eV for the minority spin, which add in squares. In these sums the two spins have 0.23 and 0.23 states per eV and atom, with root-mean-square velocities of 4.13 and 3.82 × 10⁵ m/s. With one relaxation time, the current's spin polarisation is 8%, in favour of the majority spin.", "The remaining notes are on the crystal's structure and ground state.", "The magnetic order is undecided, since the lowest states are too close to rank with confidence."]}, "run_times": {"this_property": ["r²SCAN single point with band energies, 3 runs (12 atoms, 512 k-points, spin-polarised): from 32 s (bands at 48 k-points) to 83 s (bands at 320 k-points) on 16 vCPUs (AMD EPYC), summing to 2.5 min.", "BoltzTraP2, band interpolation and Boltzmann transport, 2 runs (12 atoms, 20 bands): 3 s (48 irreducible k-points) and 7 s (98 irreducible k-points) on 4 vCPUs (AMD EPYC).", "Together these used 41 vCPU-minutes."]}}